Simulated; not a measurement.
{"material": "amorphous Ga₀.₈Nb₀.₂O₁.₇ on monolayer MoS₂", "family": "amorphous insulators on monolayer channels", "design": {"channel": "MoS2", "host": "Ga", "guest": "Nb", "share": 0.2, "nitrogen": 0}, "what": "one cell of amorphous Ga₀.₈Nb₀.₂O₁.₇", "formula": "Ga35Nb9O75", "method": "Quenched from the melt with the learned potential PET-MAD, which also gave the vibrations, and relaxed with its cell in r²SCAN (our DFT code). The gap with vibrations is from one snapshot, so its difference from the gap at rest is noisy. A gap is at Γ. It passes over one filled level for every 20 anions, and up to as many empty ones that are spread over fewer than ten atoms. The optical permittivity is from r²SCAN in VASP.", "check_against_measurements": {"summary": "This method failed its check, against 20 barriers for holes by photoemission on MoS₂ and WS₂ of one or more layers. A change of insulator was 1.31 eV off (root mean square), where 0.5 was allowed and predicting no change gives 1.28. The values were 1.0 eV off, and the worst, one each of TiO₂ and ZnO, 2.5 eV. Three changes of channel on silica were 0.95 eV off, against 0.57. Six conduction edges by internal photoemission were from 0.4 eV too low to 1.4 eV too high. These figures are from before hydrogen was tethered to the anions in the melt. The channel's gap, which the barrier for electrons subtracts, is unchecked, as are the density, the permittivity and the bonds.", "properties": {}}, "caveats": ["By our own rule, a cell is partly crystallised if its cations' strongest Bragg peak is over half a perfect crystal's. Glassy ones have 0.15 to 0.4 of it, and some lie between.", "The hybrid's gaps of these glasses can miss those of real films by about 2 eV either way. Silica's is 9.9 eV against a measured 8.9 (Afanas'ev and Stesmans, 2000)."], "quench_ps": 15.0, "partly_crystallised": false, "density_g_cm3": 4.013, "optical_permittivity_zz": 2.993, "gap_ev": {"r2scan": 3.554, "hse06": 4.662, "dielectric_dependent_pbe0": 6.237, "dielectric_dependent_pbe0_with_vibrations": 5.959}, "cations": {"Ga": {"anions_around": 4.457, "median_bond_angstrom": 1.882}, "Nb": {"anions_around": 4.556, "median_bond_angstrom": 1.857}}, "largest_force_left_ev_angstrom": 0.048, "structure_from_learned_potential": {"lattice_angstrom": [[12.252, 0.0, 0.0], [0.0, 12.252, 0.0], [0.0, 0.0, 12.252]], "sites_fractional": [["O", 0.2297, 0.9084, 0.6002], ["Ga", 0.3738, 0.1913, 0.5383], ["O", 0.5868, 0.0799, 0.034], ["O", 0.6263, 0.0844, 0.6423], ["Ga", 0.7826, 0.0192, 0.303], ["O", 0.3775, 0.8557, 0.7979], ["Ga", 0.7365, 0.1836, 0.69], ["O", 0.7151, 0.8521, 0.0215], ["O", 0.8163, 0.3243, 0.3233], ["Ga", 0.1415, 0.2735, 0.3988], ["O", 0.6349, 0.1905, 0.8302], ["O", 0.2266, 0.242, 0.5293], ["O", 0.6165, 0.501, 0.5334], ["O", 0.8398, 0.9697, 0.1734], ["O", 0.6606, 0.5097, 0.8779], ["O", 0.4231, 0.0984, 0.1836], ["O", 0.3032, 0.2907, 0.8304], ["O", 0.5484, 0.6839, 0.9647], ["Ga", 0.9112, 0.0027, 0.7222], ["Ga", 0.324, 0.8615, 0.9448], ["O", 0.0034, 0.2853, 0.4675], ["O", 0.797, 0.6999, 0.5051], ["O", 0.4138, 0.1473, 0.405], ["O", 0.5933, 0.8565, 0.542], ["O", 0.1814, 0.0894, 0.8377], ["Ga", 0.8542, 0.2921, 0.1823], ["Nb", 0.7243, 0.4793, 0.0278], ["O", 0.0622, 0.3495, 0.0299], ["Ga", 0.3112, 0.1421, 0.8004], ["Ga", 0.1752, 0.0647, 0.9827], ["O", 0.1852, 0.4232, 0.4161], ["Ga", 0.9206, 0.0555, 0.0717], ["O", 0.5852, 0.6854, 0.4299], ["Ga", 0.028, 0.8847, 0.8853], ["Ga", 0.6404, 0.3644, 0.8197], ["O", 0.0229, 0.5638, 0.1436], ["O", 0.5045, 0.9236, 0.3375], ["Ga", 0.5345, 0.0887, 0.7717], ["O", 0.9976, 0.0506, 0.576], ["Nb", 0.8698, 0.5919, 0.2125], ["O", 0.2308, 0.5482, 0.2393], ["O", 0.204, 0.1774, 0.0824], ["O", 0.5071, 0.3766, 0.754], ["Ga", 0.1647, 0.6962, 0.8926], ["O", 0.7565, 0.5698, 0.3085], ["Nb", 0.3642, 0.4775, 0.2285], ["O", 0.9558, 0.1825, 0.1469], ["Ga", 0.4421, 0.0355, 0.0363], ["O", 0.4025, 0.1322, 0.6761], ["Ga", 0.0867, 0.9312, 0.5896], ["Ga", 0.7211, 0.58, 0.4538], ["O", 0.5776, 0.6624, 0.7023], ["O", 0.6393, 0.7929, 0.2053], ["O", 0.7918, 0.2202, 0.5397], ["O", 0.8805, 0.9285, 0.8606], ["Ga", 0.6617, 0.9366, 0.6452], ["Ga", 0.5017, 0.0754, 0.3146], ["O", 0.8871, 0.7425, 0.218], ["O", 0.9685, 0.527, 0.3422], ["O", 0.2741, 0.467, 0.6664], ["O", 0.3878, 0.729, 0.5827], ["O", 0.7209, 0.3313, 0.9478], ["Ga", 0.4109, 0.6195, 0.9893], ["Nb", 0.8921, 0.7709, 0.594], ["O", 0.8632, 0.1172, 0.3728], ["O", 0.0392, 0.9953, 0.0051], ["O", 0.8569, 0.43, 0.1189], ["Nb", 0.6949, 0.1753, 0.9954], ["O", 0.6174, 0.4514, 0.1128], ["O", 0.7303, 0.2234, 0.1355], ["Ga", 0.9286, 0.1583, 0.5048], ["Ga", 0.2631, 0.3938, 0.5404], ["Ga", 0.1049, 0.4897, 0.2874], ["O", 0.4299, 0.0829, 0.881], ["O", 0.0248, 0.9022, 0.7257], ["O", 0.8243, 0.4664, 0.5073], ["O", 0.7786, 0.6188, 0.0836], ["O", 0.0067, 0.7334, 0.9133], ["O", 0.4269, 0.5639, 0.1244], ["Ga", 0.0923, 0.2517, 0.1501], ["Ga", 0.7293, 0.217, 0.3936], ["O", 0.8642, 0.1369, 0.7387], ["Ga", 0.7453, 0.8746, 0.8758], ["Nb", 0.0245, 0.4904, 0.0063], ["O", 0.2951, 0.9869, 0.0263], ["O", 0.653, 0.1037, 0.3226], ["O", 0.4095, 0.3455, 0.5378], ["Nb", 0.2979, 0.7972, 0.6841], ["O", 0.633, 0.9345, 0.7949], ["O", 0.1746, 0.8525, 0.8962], ["O", 0.3423, 0.3315, 0.1978], ["O", 0.7597, 0.7238, 0.844], ["O", 0.0574, 0.3493, 0.2594], ["O", 0.9016, 0.5217, 0.9129], ["O", 0.0112, 0.8186, 0.5165], ["O", 0.1393, 0.5508, 0.9323], ["Ga", 0.5783, 0.7994, 0.0593], ["Ga", 0.5352, 0.7163, 0.5763], ["Ga", 0.5161, 0.4123, 0.4595], ["Ga", 0.9169, 0.3995, 0.4099], ["O", 0.8114, 0.9031, 0.6392], ["O", 0.8162, 0.0941, 0.9728], ["O", 0.2991, 0.7144, 0.9776], ["O", 0.927, 0.6696, 0.6981], ["O", 0.7266, 0.337, 0.7012], ["O", 0.7475, 0.891, 0.3719], ["O", 0.6243, 0.3074, 0.4554], ["Ga", 0.7156, 0.3794, 0.5611], ["Ga", 0.8972, 0.6571, 0.8456], ["O", 0.4479, 0.4881, 0.3538], ["O", 0.1791, 0.179, 0.2901], ["Ga", 0.3024, 0.1842, 0.2052], ["Nb", 0.3642, 0.4162, 0.7809], ["Ga", 0.6272, 0.6494, 0.8352], ["Ga", 0.7859, 0.827, 0.1524], ["O", 0.3822, 0.5159, 0.8897], ["Nb", 0.6123, 0.8262, 0.366], ["O", 0.4623, 0.8823, 0.0324], ["O", 0.2075, 0.6943, 0.7438]]}, "structure_after_r2scan": {"lattice_angstrom": [[12.442, -0.001, -0.229], [-0.001, 12.745, 0.416], [-0.229, 0.416, 11.698]], "sites_fractional": [["O", 0.2234, 0.9077, 0.5832], ["Ga", 0.365, 0.1903, 0.5275], ["O", 0.6035, 0.0674, 0.0521], ["O", 0.6236, 0.08, 0.6359], ["Ga", 0.7695, 0.0577, 0.2696], ["O", 0.3693, 0.8753, 0.7979], ["Ga", 0.728, 0.1817, 0.6946], ["O", 0.7161, 0.8499, 0.0441], ["O", 0.8117, 0.3287, 0.3194], ["Ga", 0.1175, 0.2674, 0.4096], ["O", 0.6484, 0.1595, 0.831], ["O", 0.222, 0.2395, 0.5352], ["O", 0.6056, 0.495, 0.5303], ["O", 0.8619, 0.9889, 0.1691], ["O", 0.6691, 0.5091, 0.8883], ["O", 0.427, 0.1021, 0.1785], ["O", 0.3216, 0.2991, 0.831], ["O", 0.5525, 0.6864, 0.9609], ["Ga", 0.9132, 0.9943, 0.7185], ["Ga", 0.3291, 0.8654, 0.9549], ["O", 0.9866, 0.281, 0.484], ["O", 0.7929, 0.7056, 0.4896], ["O", 0.3904, 0.1366, 0.3901], ["O", 0.6035, 0.8627, 0.5352], ["O", 0.196, 0.1035, 0.837], ["Ga", 0.8831, 0.2757, 0.1985], ["Nb", 0.7298, 0.4505, 0.0482], ["O", 0.0889, 0.3559, 0.0302], ["Ga", 0.3234, 0.1561, 0.803], ["Ga", 0.1885, 0.0671, 0.9884], ["O", 0.1632, 0.4121, 0.4112], ["Ga", 0.9358, 0.0671, 0.0571], ["O", 0.5831, 0.6911, 0.4386], ["Ga", 0.0353, 0.8874, 0.8991], ["Ga", 0.6367, 0.3851, 0.818], ["O", 0.0035, 0.5503, 0.1444], ["O", 0.4956, 0.9252, 0.3335], ["Ga", 0.5362, 0.0796, 0.7696], ["O", 0.9976, 0.0471, 0.5648], ["Nb", 0.8663, 0.6052, 0.2242], ["O", 0.2091, 0.5077, 0.2033], ["O", 0.2142, 0.1699, 0.0915], ["O", 0.5085, 0.3952, 0.7408], ["Ga", 0.1718, 0.7067, 0.9074], ["O", 0.7501, 0.5826, 0.3121], ["Nb", 0.3503, 0.461, 0.2136], ["O", 0.9766, 0.1764, 0.1421], ["Ga", 0.4508, 0.0331, 0.0424], ["O", 0.4067, 0.1352, 0.6733], ["Ga", 0.0823, 0.9323, 0.5857], ["Ga", 0.7076, 0.5864, 0.4614], ["O", 0.6226, 0.6655, 0.6962], ["O", 0.5887, 0.7633, 0.2142], ["O", 0.7721, 0.2376, 0.5392], ["O", 0.8822, 0.9324, 0.8711], ["Ga", 0.6654, 0.94, 0.6432], ["Ga", 0.4982, 0.0717, 0.3183], ["O", 0.8872, 0.7486, 0.2189], ["O", 0.9599, 0.5172, 0.3479], ["O", 0.2793, 0.4687, 0.6441], ["O", 0.4013, 0.7417, 0.6007], ["O", 0.6685, 0.3181, 0.9619], ["Ga", 0.4175, 0.6198, 0.9769], ["Nb", 0.8821, 0.777, 0.584], ["O", 0.8404, 0.1234, 0.3837], ["O", 0.0508, 0.0034, 0.9991], ["O", 0.8613, 0.3806, 0.0818], ["Nb", 0.6982, 0.1673, 0.0009], ["O", 0.6442, 0.426, 0.1576], ["O", 0.7598, 0.1842, 0.1583], ["Ga", 0.9067, 0.158, 0.5264], ["Ga", 0.2617, 0.3851, 0.5276], ["Ga", 0.0846, 0.4719, 0.2776], ["O", 0.4421, 0.0916, 0.8872], ["O", 0.0333, 0.9099, 0.7359], ["O", 0.8107, 0.4677, 0.5139], ["O", 0.7894, 0.588, 0.0864], ["O", 0.0134, 0.7396, 0.9258], ["O", 0.4271, 0.526, 0.0992], ["Ga", 0.1053, 0.2481, 0.1506], ["Ga", 0.7147, 0.2274, 0.3863], ["O", 0.8634, 0.126, 0.6936], ["Ga", 0.7521, 0.8704, 0.8897], ["Nb", 0.0372, 0.4896, 0.0052], ["O", 0.3048, 0.9848, 0.034], ["O", 0.6382, 0.1113, 0.3313], ["O", 0.4028, 0.3357, 0.5196], ["Nb", 0.2996, 0.8089, 0.6827], ["O", 0.6376, 0.9235, 0.7984], ["O", 0.1786, 0.8525, 0.9221], ["O", 0.3526, 0.3182, 0.2099], ["O", 0.7711, 0.726, 0.8701], ["O", 0.0297, 0.3352, 0.2563], ["O", 0.9222, 0.5256, 0.9007], ["O", 0.0022, 0.8272, 0.5139], ["O", 0.1496, 0.565, 0.9463], ["Ga", 0.5776, 0.7946, 0.0589], ["Ga", 0.5441, 0.73, 0.5842], ["Ga", 0.5061, 0.4171, 0.4478], ["Ga", 0.9001, 0.3973, 0.4235], ["O", 0.8124, 0.9031, 0.6368], ["O", 0.8284, 0.1188, 0.9576], ["O", 0.315, 0.7178, 0.9859], ["O", 0.922, 0.6841, 0.7013], ["O", 0.7165, 0.3306, 0.7101], ["O", 0.728, 0.9052, 0.3047], ["O", 0.6108, 0.3182, 0.4366], ["Ga", 0.7029, 0.3762, 0.5569], ["Ga", 0.9064, 0.6661, 0.8571], ["O", 0.4189, 0.4958, 0.3495], ["O", 0.1763, 0.1946, 0.2969], ["Ga", 0.3094, 0.1773, 0.2281], ["Nb", 0.3684, 0.4263, 0.7709], ["Ga", 0.6452, 0.6497, 0.8462], ["Ga", 0.8014, 0.8592, 0.1762], ["O", 0.3846, 0.5373, 0.8609], ["Nb", 0.6008, 0.8266, 0.3515], ["O", 0.4728, 0.8877, 0.0233], ["O", 0.21, 0.7126, 0.7517]]}, "run_times": ["r²SCAN and HSE06 on the channel in our DFT code, 2 runs (3 to 12 atoms): 8 to 30 s each on 16 vCPUs (AMD EPYC, Intel Xeon).", "melt, quench and vibrations of the glass with PET-MAD, 6 runs (119 atoms): 2,538 to 2,994 s each on 4 vCPUs (AMD EPYC).", "r²SCAN relaxation of the glass in our DFT code, 6 runs (119 atoms): 226 to 784 s each on 16 vCPUs (AMD EPYC).", "levels of the glass in our DFT code, once with HSE06 and twice with dielectric-dependent PBE0, 6 runs (119 atoms): 378 to 863 s each on 16 vCPUs (AMD EPYC, Intel Xeon).", "melt and quench of the film with PET-MAD, 16 runs (147 atoms): 2,465 to 3,676 s each on 4 vCPUs (AMD EPYC).", "relaxation of the sheet on the film with PET-MAD and D3, 16 runs (183 atoms): 520 to 2,591 s each on 4 vCPUs (AMD EPYC).", "r²SCAN+rVV10 relaxation of the stack in our DFT code, 16 runs (183 atoms): 68 to 281 s each on 16 vCPUs (AMD EPYC, Intel Xeon)."]}